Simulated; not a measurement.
{"formula": "Ba2ScO3F", "space_group": "P4/nmm", "property": "relaxed structure and formation energy", "method": {"name": "r²SCAN", "program": "dft", "known_error": "On oxides and halides in our tests, it missed measured formation enthalpies by 0.07 eV per atom and volumes by 1% on average. Its competing phases and elements may have used any of our builds. Put on one zero, their energies agreed within 0.13 meV per atom in nine of ten, but about one magnetic run in fifty ended in another state."}, "notes": ["A learned potential took the relaxation's first steps, and DFT finished it. No distortion of lower symmetry was looked for, except any that an order of spins or orbitals brings, so the crystal may be unstable against one.", "The hull is built from a list of measured and predicted phases of these elements, in the same method. Most of those were relaxed by a learned potential and then loosely by DFT, which in a few left the potential's cell as it was.", "In our tests the cohesive energies of 22 transition metals missed by 0.4 eV per atom on average, and a compound carries its elements' errors in proportion.", "A label such as Ba1 counts that element's sites, in the structure's order.", "The formation energy is relative to bcc Ba, hcp Sc (ferromagnetic in r²SCAN, unlike the real metal; the moments lower that metal by about 40 meV per Sc atom), O₂ molecules and F₂ molecules.", "The gap in r²SCAN is typically 20 to 30% too narrow, by our tests."], "structure": {"origin_choice": 2, "cell": {"a": 4.137, "c": 13.693}, "sites": [["Ba", "2c", 0.25, 0.25, 0.1037], ["Ba", "2c", 0.25, 0.25, 0.3792], ["Sc", "2c", 0.25, 0.25, 0.7648], ["O", "2c", 0.25, 0.25, 0.9106], ["O", "4f", 0.75, 0.25, 0.2568], ["F", "2c", 0.25, 0.25, 0.5791]], "relaxed_in": "r²SCAN", "before_relaxation": {"source": "a calculated one from the Open Quantum Materials Database", "space_group": "P4/nmm", "origin_choice": 2, "cell": {"a": 4.132, "c": 13.745}, "sites": [["Ba", "2c", 0.25, 0.25, 0.1035], ["Ba", "2c", 0.25, 0.25, 0.38], ["Sc", "2c", 0.25, 0.25, 0.7657], ["O", "2c", 0.25, 0.25, 0.9113], ["O", "4f", 0.75, 0.25, 0.2564], ["F", "2c", 0.25, 0.25, 0.5766]]}}, "values": {"formation_energy_eV_per_atom": -3.549, "energy_above_hull_meV_per_atom": 0, "cohesive_energy_eV_per_atom": 6.05, "band_gap_eV": 3.96, "gap_is_direct": false, "least_direct_gap_eV": 4.19, "density_g_per_cm3": 5.48, "volume_Å3_per_atom": 16.74, "magnetic_order": "none", "dimensions_of_bonding": 3, "is_polar": false, "nearest_neighbours_Å": {"Sc–O": 2.0, "Sc–F": 2.54, "Ba–O": 2.64}, "neighbours": {"Ba1": "9 O (1 at 2.64, 4 at 2.93 and 4 at 2.94 Å)", "Ba2": "4 O at 2.66 Å and 5 F (1 at 2.74 and 4 at 2.98 Å)", "Sc": "5 O (1 at 2.00 and 4 at 2.09 Å) and 1 F at 2.54 Å [ScO₅F octahedron, uneven bonds, angles 82 to 98°]", "O1": "1 Sc at 2.00 Å and 5 Ba (1 at 2.64 and 4 at 2.93 Å)", "O2": "2 Sc at 2.09 Å (164° apart) and 4 Ba (2 at 2.66 and 2 at 2.94 Å)", "F": "1 Sc at 2.54 Å and 5 Ba (1 at 2.74 and 4 at 2.98 Å)"}, "shortest_distances_of_other_pairs_Å": {"Ba–Sc": 3.44, "Ba–Ba": 3.77}, "lowest_mixture_of_other_formulas": [{"formula": "Ba3Sc2O5F2", "space_group": "I4/mmm", "share_of_atoms": 0.857, "formation_energy_eV_per_atom": -3.659, "structure_is_from": "Alexandria"}, {"formula": "BaO", "space_group": "Fm-3m", "share_of_atoms": 0.143, "formation_energy_eV_per_atom": -2.759, "structure_is_from": "the Materials Project"}], "energy_above_that_mixture_meV_per_atom": -19}, "notes_on_the_results": {"notes": ["Through its 9 O, Ba1 shares faces with 5 Ba and 4 Sc, edges with 4 Ba, and corners with 8 Ba and 1 Sc. Through its 4 O and 5 F, Ba2 shares faces with 5 Ba and 4 Sc, edges with 4 Ba, and corners with 8 Ba and 1 Sc. Through its 5 O and 1 F, Sc shares faces with 8 Ba, and corners with 2 Ba and 4 Sc (Sc–O–Sc 164°).", "Another structure of this formula, one from the Materials Project in space group I4mm, lies 4 meV per atom above the crystal, which counts as a tie, and has nearly the same volume.", "The relaxed crystal is itself among the listed phases, one from OQMD.", "No moments survive from a start with parallel spins.", "The band gap is indirect, from A to Γ. The least direct gap lies at Γ."]}, "run_times": {"relaxation_and_ground_state": ["The learned potential PET-MAD, first guess at the structure, which DFT may not use (14 atoms): 23 s on 4 vCPUs (AMD EPYC).", "r²SCAN single point, 2 runs (14 atoms): 12 s (36 k-points, spin-polarised) and 13 s (243 k-points) on 4 vCPUs (AMD EPYC).", "r²SCAN relaxation (14 atoms, 36 k-points, 7 steps): 17 s on 4 vCPUs (AMD EPYC).", "r²SCAN single point with band energies, 2 runs (14 atoms, 36 k-points): 8 s (bands at 6 k-points) and 13 s (bands at 40 k-points) on 4 vCPUs (AMD EPYC).", "Together these used 5.7 vCPU-minutes."]}}